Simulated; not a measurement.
{"material": "amorphous La₀.₈Ti₀.₂O₁.₃₇N₀.₁₅ on 4H-SiC", "family": "amorphous insulators on GaN and silicon carbide", "design": {"channel": "4H-SiC", "host": "La", "guest": "Ti", "share": 0.2, "nitrogen": 0.1}, "what": "one periodic stack of amorphous La₀.₈Ti₀.₂O₁.₃₇N₀.₁₅ and 4H-SiC(0001), with two interfaces", "formula": "La28Ti7C120H24N6O59Si120", "method": "Quenched from the melt with the learned potential PET-MAD, and partly relaxed in r²SCAN with the channel's inner planes held. The barriers use this stack's line-up, HSE06 edges for the channel, and dielectric-dependent PBE0 edges for the vibrating glass. The channel is two mirrored halves, whose backs are capped with hydrogen and face each other across a gap.", "check_against_measurements": {"summary": "Barriers for holes were compared with 18 photoemission values from three groups, mostly of simple oxides on GaN. A change of insulator within one group's values was 0.63 eV off, against 1.03 eV for predicting no change, but among the metal oxides alone it was hardly better than predicting no change. Barriers for electrons failed the same check (1.6 eV off, no better than no change), and oxynitrides, the interface's own dipole and the other properties are unchecked.", "properties": {"barrier for holes": {"bar": "missed, with an error in a change of 0.63 eV, where 0.5 was allowed and predicting no change gives 1.03", "least_change_taken_as_resolved": "0.65 eV"}}, "failed": {"barrier for electrons": "an error in a change of 1.63 eV, against a bar of 0.50 and 1.60 for predicting no change"}}, "known_limit": "Against 12 measured cases on GaN and SiC, ten of this method's conduction edges were within about 0.8 eV, as often high as low. MgO's was about 3 eV too low, and that of an oxide of Al and Ti 1.5 eV too high. So a change in the barrier for electrons between insulators was no better than predicting none.", "caveats": ["By our own rule, a cell is partly crystallised if its cations' strongest Bragg peak is over half a perfect crystal's. Glassy ones have 0.15 to 0.4 of it, and some lie between.", "The hybrid's gaps of these glasses can miss those of real films by about 2 eV either way. Silica's is 9.9 eV against a measured 8.9 (Afanas'ev and Stesmans, 2000), and MgO's barriers on GaN are 2.3 eV for holes and 0.1 for electrons, against a measured 1.2 and 2.8 (Supardan and colleagues, 2019)."], "quench_ps": 13.8, "partly_crystallised": false, "strongest_bragg_peak_of_the_cations": 0.428, "barriers_ev": {"electrons": 0.717, "holes": 0.525}, "r2scan_gap_at_one_k_point_ev": 1.167, "largest_force_left_ev_angstrom": 0.178, "structure_from_learned_potential": {"lattice_angstrom": [[9.228, 5.328, 0.0], [-9.228, 5.328, 0.0], [0.0, 0.0, 45.947]], "sites_fractional": [["Si", 0.007, 0.498, 0.596], ["Si", 0.1669, 0.8318, 0.5962], ["Si", 0.0031, 0.0005, 0.5961], ["Si", 0.1723, 0.3342, 0.5952], ["Si", 0.3365, 0.6666, 0.5954], ["Si", 0.3331, 0.163, 0.5973], ["Si", 0.5062, 0.5048, 0.5979], ["Si", 0.6692, 0.8387, 0.5962], ["Si", 0.4946, 0.9935, 0.5946], ["Si", 0.6692, 0.3321, 0.5991], ["Si", 0.834, 0.6679, 0.5965], ["Si", 0.8454, 0.1685, 0.5947], ["C", 0.1696, 0.6676, 0.5825], ["C", 0.3319, 0.9987, 0.582], ["C", 0.1696, 0.1664, 0.5826], ["C", 0.338, 0.5009, 0.5828], ["C", 0.5009, 0.8322, 0.5817], ["C", 0.5024, 0.3329, 0.5847], ["C", 0.6691, 0.6699, 0.5829], ["C", 0.838, 0.0003, 0.5819], ["C", 0.6696, 0.1643, 0.5848], ["C", 0.8358, 0.4986, 0.5843], ["C", 0.0018, 0.8334, 0.5829], ["C", 0.0064, 0.3345, 0.5812], ["Si", 0.167, 0.667, 0.5415], ["Si", 0.3326, 0.9998, 0.5413], ["Si", 0.1672, 0.1666, 0.5415], ["Si", 0.3344, 0.5002, 0.5416], ["Si", 0.5, 0.8328, 0.5411], ["Si", 0.5005, 0.3334, 0.5426], ["Si", 0.6668, 0.667, 0.5419], ["Si", 0.8342, 0.9998, 0.5412], ["Si", 0.6671, 0.1667, 0.5422], ["Si", 0.8332, 0.4995, 0.5423], ["Si", 0.0001, 0.8334, 0.5417], ["Si", 0.0012, 0.3336, 0.5409], ["C", 0.1667, 0.5, 0.528], ["C", 0.3333, 0.8333, 0.528], ["C", 0.1667, 1.0, 0.528], ["C", 0.3333, 0.3333, 0.528], ["C", 0.5, 0.6667, 0.528], ["C", 0.5, 0.1667, 0.528], ["C", 0.6667, 0.5, 0.528], ["C", 0.8333, 0.8333, 0.528], ["C", 0.6667, 1.0, 0.528], ["C", 0.8333, 0.3333, 0.528], ["C", 0.0, 0.6667, 0.528], ["C", 0.0, 0.1667, 0.528], ["Si", 0.1667, 0.5, 0.4868], ["Si", 0.3333, 0.8333, 0.4868], ["Si", 0.1667, 1.0, 0.4868], ["Si", 0.3333, 0.3333, 0.4868], ["Si", 0.5, 0.6667, 0.4868], ["Si", 0.5, 0.1667, 0.4868], ["Si", 0.6667, 0.5, 0.4868], ["Si", 0.8333, 0.8333, 0.4868], ["Si", 0.6667, 1.0, 0.4868], ["Si", 0.8333, 0.3333, 0.4868], ["Si", 0.0, 0.6667, 0.4868], ["Si", 0.0, 0.1667, 0.4868], ["C", 0.1667, 0.6667, 0.4731], ["C", 0.3333, 0.0, 0.4731], ["C", 0.1667, 0.1667, 0.4731], ["C", 0.3333, 0.5, 0.4731], ["C", 0.5, 0.8333, 0.4731], ["C", 0.5, 0.3333, 0.4731], ["C", 0.6667, 0.6667, 0.4731], ["C", 0.8333, 0.0, 0.4731], ["C", 0.6667, 0.1667, 0.4731], ["C", 0.8333, 0.5, 0.4731], ["C", 0.0, 0.8333, 0.4731], ["C", 0.0, 0.3333, 0.4731], ["Si", 0.1667, 0.6667, 0.432], ["Si", 0.3333, 0.0, 0.432], ["Si", 0.1667, 0.1667, 0.432], ["Si", 0.3333, 0.5, 0.432], ["Si", 0.5, 0.8333, 0.432], ["Si", 0.5, 0.3333, 0.432], ["Si", 0.6667, 0.6667, 0.432], ["Si", 0.8333, 0.0, 0.432], ["Si", 0.6667, 0.1667, 0.432], ["Si", 0.8333, 0.5, 0.432], ["Si", 0.0, 0.8333, 0.432], ["Si", 0.0, 0.3333, 0.432], ["C", 1.0, 0.5, 0.4185], ["C", 0.1667, 0.8333, 0.4185], ["C", 0.0, 0.0, 0.4185], ["C", 0.1667, 0.3333, 0.4185], ["C", 0.3333, 0.6667, 0.4185], ["C", 0.3333, 0.1667, 0.4185], ["C", 0.5, 0.5, 0.4185], ["C", 0.6667, 0.8333, 0.4185], ["C", 0.5, 1.0, 0.4185], ["C", 0.6667, 0.3333, 0.4185], ["C", 0.8333, 0.6667, 0.4185], ["C", 0.8333, 0.1667, 0.4185], ["Si", 1.0, 0.5, 0.3772], ["Si", 0.1667, 0.8333, 0.3772], ["Si", 0.0, 0.0, 0.3772], ["Si", 0.1667, 0.3333, 0.3772], ["Si", 0.3333, 0.6667, 0.3772], ["Si", 0.3333, 0.1667, 0.3772], ["Si", 0.5, 0.5, 0.3772], ["Si", 0.6667, 0.8333, 0.3772], ["Si", 0.5, 1.0, 0.3772], ["Si", 0.6667, 0.3333, 0.3772], ["Si", 0.8333, 0.6667, 0.3772], ["Si", 0.8333, 0.1667, 0.3772], ["C", 0.1667, 0.6667, 0.3635], ["C", 0.3333, 0.0, 0.3635], ["C", 0.1667, 0.1667, 0.3635], ["C", 0.3333, 0.5, 0.3635], ["C", 0.5, 0.8333, 0.3635], ["C", 0.5, 0.3333, 0.3635], ["C", 0.6667, 0.6667, 0.3635], ["C", 0.8333, 0.0, 0.3635], ["C", 0.6667, 0.1667, 0.3635], ["C", 0.8333, 0.5, 0.3635], ["C", 0.0, 0.8333, 0.3635], ["C", 0.0, 0.3333, 0.3635], ["H", 0.1667, 0.6667, 0.3402], ["H", 0.3333, 0.0, 0.3402], ["H", 0.1667, 0.1667, 0.3402], ["H", 0.3333, 0.5, 0.3402], ["H", 0.5, 0.8333, 0.3402], ["H", 0.5, 0.3333, 0.3402], ["H", 0.6667, 0.6667, 0.3402], ["H", 0.8333, 0.0, 0.3402], ["H", 0.6667, 0.1667, 0.3402], ["H", 0.8333, 0.5, 0.3402], ["H", 0.0, 0.8333, 0.3402], ["H", 0.0, 0.3333, 0.3402], ["Si", 0.9965, 0.5024, 0.9949], ["Si", 0.1647, 0.8383, 0.999], ["Si", 0.9977, 0.9999, 0.9964], ["Si", 0.165, 0.338, 0.0024], ["Si", 0.3328, 0.6688, 0.9998], ["Si", 0.3316, 0.1679, 0.0096], ["Si", 0.4913, 0.4924, 0.0004], ["Si", 0.664, 0.8361, 0.9996], ["Si", 0.5018, 0.0006, 0.9992], ["Si", 0.6642, 0.3315, 1.0], ["Si", 0.825, 0.6666, 0.998], ["Si", 0.8339, 0.1679, 0.9987], ["C", 0.1641, 0.6688, 0.0121], ["C", 0.3338, 0.0008, 0.0143], ["C", 0.163, 0.1672, 0.0136], ["C", 0.3315, 0.5021, 0.0147], ["C", 0.4979, 0.835, 0.0141], ["C", 0.5002, 0.3335, 0.0156], ["C", 0.659, 0.6647, 0.0132], ["C", 0.8339, 0.0015, 0.0129], ["C", 0.6667, 0.1667, 0.0134], ["C", 0.8305, 0.5009, 0.0122], ["C", 0.9964, 0.834, 0.0125], ["C", 0.9967, 0.3367, 0.013], ["Si", 0.1651, 0.6664, 0.0537], ["Si", 0.3336, 0.9989, 0.0557], ["Si", 0.1648, 0.1664, 0.0556], ["Si", 0.333, 0.501, 0.0552], ["Si", 0.5, 0.8338, 0.0547], ["Si", 0.5014, 0.3344, 0.0563], ["Si", 0.6656, 0.6667, 0.0543], ["Si", 0.8336, 1.0, 0.0541], ["Si", 0.6674, 0.1666, 0.0545], ["Si", 0.8339, 0.5006, 0.0537], ["Si", 0.9985, 0.8329, 0.0538], ["Si", 0.9995, 0.3347, 0.0543], ["C", 0.1667, 0.5, 0.0684], ["C", 0.3333, 0.8333, 0.0684], ["C", 0.1667, 1.0, 0.0684], ["C", 0.3333, 0.3333, 0.0684], ["C", 0.5, 0.6667, 0.0684], ["C", 0.5, 0.1667, 0.0684], ["C", 0.6667, 0.5, 0.0684], ["C", 0.8333, 0.8333, 0.0684], ["C", 0.6667, 1.0, 0.0684], ["C", 0.8333, 0.3333, 0.0684], ["C", 0.0, 0.6667, 0.0684], ["C", 0.0, 0.1667, 0.0684], ["Si", 0.1667, 0.5, 0.1096], ["Si", 0.3333, 0.8333, 0.1096], ["Si", 0.1667, 1.0, 0.1096], ["Si", 0.3333, 0.3333, 0.1096], ["Si", 0.5, 0.6667, 0.1096], ["Si", 0.5, 0.1667, 0.1096], ["Si", 0.6667, 0.5, 0.1096], ["Si", 0.8333, 0.8333, 0.1096], ["Si", 0.6667, 1.0, 0.1096], ["Si", 0.8333, 0.3333, 0.1096], ["Si", 0.0, 0.6667, 0.1096], ["Si", 0.0, 0.1667, 0.1096], ["C", 0.1667, 0.6667, 0.1233], ["C", 0.3333, 0.0, 0.1233], ["C", 0.1667, 0.1667, 0.1233], ["C", 0.3333, 0.5, 0.1233], ["C", 0.5, 0.8333, 0.1233], ["C", 0.5, 0.3333, 0.1233], ["C", 0.6667, 0.6667, 0.1233], ["C", 0.8333, 0.0, 0.1233], ["C", 0.6667, 0.1667, 0.1233], ["C", 0.8333, 0.5, 0.1233], ["C", 0.0, 0.8333, 0.1233], ["C", 0.0, 0.3333, 0.1233], ["Si", 0.1667, 0.6667, 0.1644], ["Si", 0.3333, 0.0, 0.1644], ["Si", 0.1667, 0.1667, 0.1644], ["Si", 0.3333, 0.5, 0.1644], ["Si", 0.5, 0.8333, 0.1644], ["Si", 0.5, 0.3333, 0.1644], ["Si", 0.6667, 0.6667, 0.1644], ["Si", 0.8333, 0.0, 0.1644], ["Si", 0.6667, 0.1667, 0.1644], ["Si", 0.8333, 0.5, 0.1644], ["Si", 0.0, 0.8333, 0.1644], ["Si", 0.0, 0.3333, 0.1644], ["C", 1.0, 0.5, 0.178], ["C", 0.1667, 0.8333, 0.178], ["C", 0.0, 0.0, 0.178], ["C", 0.1667, 0.3333, 0.178], ["C", 0.3333, 0.6667, 0.178], ["C", 0.3333, 0.1667, 0.178], ["C", 0.5, 0.5, 0.178], ["C", 0.6667, 0.8333, 0.178], ["C", 0.5, 1.0, 0.178], ["C", 0.6667, 0.3333, 0.178], ["C", 0.8333, 0.6667, 0.178], ["C", 0.8333, 0.1667, 0.178], ["Si", 1.0, 0.5, 0.2192], ["Si", 0.1667, 0.8333, 0.2192], ["Si", 0.0, 0.0, 0.2192], ["Si", 0.1667, 0.3333, 0.2192], ["Si", 0.3333, 0.6667, 0.2192], ["Si", 0.3333, 0.1667, 0.2192], ["Si", 0.5, 0.5, 0.2192], ["Si", 0.6667, 0.8333, 0.2192], ["Si", 0.5, 1.0, 0.2192], ["Si", 0.6667, 0.3333, 0.2192], ["Si", 0.8333, 0.6667, 0.2192], ["Si", 0.8333, 0.1667, 0.2192], ["C", 0.1667, 0.6667, 0.2329], ["C", 0.3333, 0.0, 0.2329], ["C", 0.1667, 0.1667, 0.2329], ["C", 0.3333, 0.5, 0.2329], ["C", 0.5, 0.8333, 0.2329], ["C", 0.5, 0.3333, 0.2329], ["C", 0.6667, 0.6667, 0.2329], ["C", 0.8333, 0.0, 0.2329], ["C", 0.6667, 0.1667, 0.2329], ["C", 0.8333, 0.5, 0.2329], ["C", 0.0, 0.8333, 0.2329], ["C", 0.0, 0.3333, 0.2329], ["H", 0.1667, 0.6667, 0.2562], ["H", 0.3333, 0.0, 0.2562], ["H", 0.1667, 0.1667, 0.2562], ["H", 0.3333, 0.5, 0.2562], ["H", 0.5, 0.8333, 0.2562], ["H", 0.5, 0.3333, 0.2562], ["H", 0.6667, 0.6667, 0.2562], ["H", 0.8333, 0.0, 0.2562], ["H", 0.6667, 0.1667, 0.2562], ["H", 0.8333, 0.5, 0.2562], ["H", 0.0, 0.8333, 0.2562], ["H", 0.0, 0.3333, 0.2562], ["La", 0.8397, 0.8025, 0.798], ["O", 0.0097, 0.6064, 0.7153], ["O", 0.6679, 0.3218, 0.6351], ["O", 0.1657, 0.8313, 0.6326], ["Ti", 0.9011, 0.8365, 0.9382], ["N", 0.6947, 0.225, 0.77], ["O", 0.672, 0.8628, 0.631], ["La", 0.1883, 0.2716, 0.7249], ["O", 0.6071, 0.5305, 0.8999], ["O", 0.4967, 0.8976, 0.7443], ["O", 0.6547, 0.1736, 0.7056], ["O", 0.4913, 0.7867, 0.8941], ["Ti", 0.8609, 0.2289, 0.7813], ["O", 0.159, 0.1419, 0.6783], ["La", 0.4535, 0.0221, 0.8663], ["O", 0.8951, 0.1867, 0.8992], ["La", 0.7289, 0.0038, 0.7291], ["O", 0.7522, 0.7982, 0.7223], ["O", 0.6567, 0.8442, 0.9645], ["O", 0.2062, 0.6498, 0.6763], ["La", 0.7795, 0.4799, 0.9296], ["O", 0.5062, 0.2475, 0.8388], ["O", 0.2431, 0.0554, 0.8584], ["La", 0.1827, 0.6991, 0.9328], ["O", 0.9646, 0.2926, 0.7463], ["O", 0.0897, 0.8558, 0.8095], ["La", 0.6887, 0.4001, 0.8095], ["N", 0.5225, 0.1616, 0.9063], ["O", 0.4675, 0.9705, 0.6301], ["La", 0.4053, 0.3327, 0.8764], ["O", 0.4988, 0.0058, 0.964], ["La", 0.6718, 0.1094, 0.659], ["O", 0.2242, 0.5024, 0.9085], ["La", 0.3553, 0.5096, 0.801], ["O", 0.3202, 0.1431, 0.6329], ["O", 0.8498, 0.044, 0.6807], ["La", 0.9485, 0.5932, 0.6644], ["O", 0.0271, 0.4916, 0.6309], ["La", 0.5154, 0.6381, 0.9344], ["O", 0.4313, 0.3016, 0.7193], ["Ti", 0.2252, 0.8196, 0.7924], ["O", 0.7974, 0.5888, 0.7628], ["Ti", 0.1651, 0.9856, 0.6602], ["O", 0.453, 0.5622, 0.8492], ["La", 0.913, 0.1554, 0.8506], ["O", 0.1653, 0.0614, 0.7463], ["O", 0.8961, 0.9327, 0.8432], ["Ti", 0.3473, 0.8264, 0.6586], ["O", 0.341, 0.6651, 0.9646], ["O", 0.8962, 0.3219, 0.8165], ["La", 0.8081, 0.3963, 0.7299], ["O", 0.3836, 0.0053, 0.7923], ["O", 0.8775, 0.1768, 0.6301], ["La", 0.2878, 0.6815, 0.726], ["O", 0.7865, 0.6352, 0.8332], ["O", 0.3263, 0.506, 0.7474], ["O", 0.2264, 0.7901, 0.8791], ["O", 0.9998, 0.8395, 0.6795], ["La", 0.2796, 0.6175, 0.8658], ["La", 0.0443, 0.8343, 0.8641], ["La", 0.6778, 0.0269, 0.9277], ["O", 0.471, 0.3736, 0.7851], ["O", 0.594, 0.7117, 0.7874], ["O", 0.8342, 0.6748, 0.6318], ["O", 0.7745, 0.8536, 0.9126], ["O", 0.3469, 0.4895, 0.6837], ["O", 0.3362, 0.6665, 0.6314], ["La", 0.5775, 0.5484, 0.7416], ["O", 0.4613, 0.4521, 0.9662], ["La", 0.7329, 0.7617, 0.6677], ["La", 0.3867, 0.1475, 0.9447], ["N", 0.3021, 0.7161, 0.8091], ["O", 0.1774, 0.3348, 0.6313], ["La", 0.5585, 0.916, 0.7984], ["N", 0.0097, 0.0107, 0.9595], ["O", 0.0582, 0.3349, 0.6797], ["O", 0.7061, 0.5258, 0.6919], ["O", 0.8173, 0.0341, 0.7825], ["La", 0.0791, 0.279, 0.9339], ["La", 0.417, 0.0851, 0.7399], ["O", 0.1878, 0.8698, 0.9643], ["O", 0.1978, 0.2973, 0.8307], ["La", 0.4832, 0.3471, 0.6679], ["Ti", 0.22, 0.4904, 0.6591], ["O", 0.6364, 0.3192, 0.9651], ["N", 0.802, 0.6686, 0.9612], ["O", 0.2037, 0.8112, 0.7523], ["O", 0.0127, 0.0102, 0.6323], ["O", 0.8394, 0.1718, 0.9633], ["O", 0.2684, 0.2402, 0.9164], ["La", 0.272, 0.1434, 0.8115], ["La", 0.6706, 0.7458, 0.8677], ["O", 0.2994, 0.9603, 0.6813], ["O", 0.9744, 0.7446, 0.9126], ["O", 0.4919, 0.8588, 0.6819], ["O", 0.6546, 0.9971, 0.8447], ["Ti", 0.0082, 0.1644, 0.6586], ["La", 0.9953, 0.8077, 0.7306], ["N", 0.9934, 0.5025, 0.9578], ["O", 0.5162, 0.5168, 0.6332]]}, "structure_after_r2scan": {"lattice_angstrom": [[9.228, 5.328, 0.0], [-9.228, 5.328, 0.0], [0.0, 0.0, 45.947]], "sites_fractional": [["Si", 0.0061, 0.4982, 0.5962], ["Si", 0.1664, 0.8317, 0.5962], ["Si", 0.0029, 0.0009, 0.5961], ["Si", 0.1715, 0.3341, 0.5953], ["Si", 0.3357, 0.6665, 0.5955], ["Si", 0.3328, 0.1632, 0.5972], ["Si", 0.5054, 0.5047, 0.5978], ["Si", 0.6686, 0.8387, 0.5961], ["Si", 0.4942, 0.9933, 0.5946], ["Si", 0.6687, 0.332, 0.5992], ["Si", 0.8333, 0.6684, 0.5966], ["Si", 0.8448, 0.1685, 0.5949], ["C", 0.169, 0.6674, 0.5825], ["C", 0.3317, 0.9988, 0.5821], ["C", 0.1693, 0.1667, 0.5827], ["C", 0.3373, 0.5008, 0.5829], ["C", 0.5002, 0.832, 0.5817], ["C", 0.502, 0.3329, 0.5847], ["C", 0.6685, 0.6698, 0.5828], ["C", 0.8377, 0.0004, 0.5819], ["C", 0.6692, 0.1643, 0.5848], ["C", 0.8353, 0.499, 0.5844], ["C", 0.0014, 0.8336, 0.583], ["C", 0.0056, 0.3347, 0.5814], ["Si", 0.1669, 0.667, 0.5416], ["Si", 0.3324, 0.9996, 0.5414], ["Si", 0.1671, 0.1666, 0.5417], ["Si", 0.3342, 0.5001, 0.5417], ["Si", 0.4998, 0.8326, 0.5412], ["Si", 0.5004, 0.3333, 0.5427], ["Si", 0.6667, 0.6671, 0.5419], ["Si", 0.8343, 0.9998, 0.5413], ["Si", 0.6671, 0.1664, 0.5423], ["Si", 0.8332, 0.4995, 0.5425], ["Si", 0.0001, 0.8334, 0.5418], ["Si", 0.0011, 0.3336, 0.5411], ["C", 0.1667, 0.5, 0.528], ["C", 0.3333, 0.8333, 0.528], ["C", 0.1667, 1.0, 0.528], ["C", 0.3333, 0.3333, 0.528], ["C", 0.5, 0.6667, 0.528], ["C", 0.5, 0.1667, 0.528], ["C", 0.6667, 0.5, 0.528], ["C", 0.8333, 0.8333, 0.528], ["C", 0.6667, 1.0, 0.528], ["C", 0.8333, 0.3333, 0.528], ["C", 0.0, 0.6667, 0.528], ["C", 0.0, 0.1667, 0.528], ["Si", 0.1667, 0.5, 0.4868], ["Si", 0.3333, 0.8333, 0.4868], ["Si", 0.1667, 1.0, 0.4868], ["Si", 0.3333, 0.3333, 0.4868], ["Si", 0.5, 0.6667, 0.4868], ["Si", 0.5, 0.1667, 0.4868], ["Si", 0.6667, 0.5, 0.4868], ["Si", 0.8333, 0.8333, 0.4868], ["Si", 0.6667, 1.0, 0.4868], ["Si", 0.8333, 0.3333, 0.4868], ["Si", 0.0, 0.6667, 0.4868], ["Si", 0.0, 0.1667, 0.4868], ["C", 0.1667, 0.6667, 0.4731], ["C", 0.3333, 0.0, 0.4731], ["C", 0.1667, 0.1667, 0.4731], ["C", 0.3333, 0.5, 0.4731], ["C", 0.5, 0.8333, 0.4731], ["C", 0.5, 0.3333, 0.4731], ["C", 0.6667, 0.6667, 0.4731], ["C", 0.8333, 0.0, 0.4731], ["C", 0.6667, 0.1667, 0.4731], ["C", 0.8333, 0.5, 0.4731], ["C", 0.0, 0.8333, 0.4731], ["C", 0.0, 0.3333, 0.4731], ["Si", 0.1667, 0.6667, 0.432], ["Si", 0.3333, 0.0, 0.432], ["Si", 0.1667, 0.1667, 0.432], ["Si", 0.3333, 0.5, 0.432], ["Si", 0.5, 0.8333, 0.432], ["Si", 0.5, 0.3333, 0.432], ["Si", 0.6667, 0.6667, 0.432], ["Si", 0.8333, 0.0, 0.432], ["Si", 0.6667, 0.1667, 0.432], ["Si", 0.8333, 0.5, 0.432], ["Si", 0.0, 0.8333, 0.432], ["Si", 0.0, 0.3333, 0.432], ["C", 1.0, 0.5, 0.4185], ["C", 0.1667, 0.8333, 0.4185], ["C", 0.0, 0.0, 0.4185], ["C", 0.1667, 0.3333, 0.4185], ["C", 0.3333, 0.6667, 0.4185], ["C", 0.3333, 0.1667, 0.4185], ["C", 0.5, 0.5, 0.4185], ["C", 0.6667, 0.8333, 0.4185], ["C", 0.5, 1.0, 0.4185], ["C", 0.6667, 0.3333, 0.4185], ["C", 0.8333, 0.6667, 0.4185], ["C", 0.8333, 0.1667, 0.4185], ["Si", 1.0, 0.5, 0.3772], ["Si", 0.1667, 0.8333, 0.3772], ["Si", 0.0, 0.0, 0.3772], ["Si", 0.1667, 0.3333, 0.3772], ["Si", 0.3333, 0.6667, 0.3772], ["Si", 0.3333, 0.1667, 0.3772], ["Si", 0.5, 0.5, 0.3772], ["Si", 0.6667, 0.8333, 0.3772], ["Si", 0.5, 1.0, 0.3772], ["Si", 0.6667, 0.3333, 0.3772], ["Si", 0.8333, 0.6667, 0.3772], ["Si", 0.8333, 0.1667, 0.3772], ["C", 0.1667, 0.6667, 0.3635], ["C", 0.3333, 0.0, 0.3635], ["C", 0.1667, 0.1667, 0.3635], ["C", 0.3333, 0.5, 0.3635], ["C", 0.5, 0.8333, 0.3635], ["C", 0.5, 0.3333, 0.3635], ["C", 0.6667, 0.6667, 0.3635], ["C", 0.8333, 0.0, 0.3635], ["C", 0.6667, 0.1667, 0.3635], ["C", 0.8333, 0.5, 0.3635], ["C", 0.0, 0.8333, 0.3635], ["C", 0.0, 0.3333, 0.3635], ["H", 0.1667, 0.6667, 0.3402], ["H", 0.3333, 0.0, 0.3402], ["H", 0.1667, 0.1667, 0.3402], ["H", 0.3333, 0.5, 0.3402], ["H", 0.5, 0.8333, 0.3402], ["H", 0.5, 0.3333, 0.3402], ["H", 0.6667, 0.6667, 0.3402], ["H", 0.8333, 0.0, 0.3402], ["H", 0.6667, 0.1667, 0.3402], ["H", 0.8333, 0.5, 0.3402], ["H", 0.0, 0.8333, 0.3402], ["H", 0.0, 0.3333, 0.3402], ["Si", 0.998, 0.5044, 0.9948], ["Si", 0.1634, 0.8364, 0.999], ["Si", 0.9951, 0.9968, 0.9962], ["Si", 0.1652, 0.336, 0.0085], ["Si", 0.3315, 0.6668, 0.9992], ["Si", 0.3325, 0.1663, 0.0092], ["Si", 0.4906, 0.4886, 0.0011], ["Si", 0.6623, 0.835, 0.9997], ["Si", 0.4992, 0.9999, 0.9988], ["Si", 0.6657, 0.3316, 0.9996], ["Si", 0.8246, 0.6657, 0.9976], ["Si", 0.8296, 0.1633, 0.9985], ["C", 0.1645, 0.6678, 0.0121], ["C", 0.332, 0.999, 0.0144], ["C", 0.1628, 0.1654, 0.0135], ["C", 0.3316, 0.5013, 0.0151], ["C", 0.496, 0.8334, 0.0137], ["C", 0.5008, 0.3312, 0.0159], ["C", 0.6579, 0.663, 0.0129], ["C", 0.8325, 0.9997, 0.013], ["C", 0.6658, 0.1658, 0.0132], ["C", 0.8313, 0.5007, 0.0121], ["C", 0.9953, 0.8324, 0.0126], ["C", 0.9966, 0.3342, 0.0121], ["Si", 0.1653, 0.6669, 0.0535], ["Si", 0.3338, 0.999, 0.0556], ["Si", 0.1648, 0.1653, 0.0562], ["Si", 0.3337, 0.5017, 0.056], ["Si", 0.4994, 0.8338, 0.0543], ["Si", 0.5018, 0.3336, 0.0563], ["Si", 0.6655, 0.6663, 0.0541], ["Si", 0.8326, 0.9989, 0.0539], ["Si", 0.6668, 0.1658, 0.0542], ["Si", 0.8341, 0.501, 0.0534], ["Si", 0.9977, 0.8319, 0.0537], ["Si", 0.9989, 0.3342, 0.0548], ["C", 0.1667, 0.5, 0.0684], ["C", 0.3333, 0.8333, 0.0684], ["C", 0.1667, 1.0, 0.0684], ["C", 0.3333, 0.3333, 0.0684], ["C", 0.5, 0.6667, 0.0684], ["C", 0.5, 0.1667, 0.0684], ["C", 0.6667, 0.5, 0.0684], ["C", 0.8333, 0.8333, 0.0684], ["C", 0.6667, 1.0, 0.0684], ["C", 0.8333, 0.3333, 0.0684], ["C", 0.0, 0.6667, 0.0684], ["C", 0.0, 0.1667, 0.0684], ["Si", 0.1667, 0.5, 0.1096], ["Si", 0.3333, 0.8333, 0.1096], ["Si", 0.1667, 1.0, 0.1096], ["Si", 0.3333, 0.3333, 0.1096], ["Si", 0.5, 0.6667, 0.1096], ["Si", 0.5, 0.1667, 0.1096], ["Si", 0.6667, 0.5, 0.1096], ["Si", 0.8333, 0.8333, 0.1096], ["Si", 0.6667, 1.0, 0.1096], ["Si", 0.8333, 0.3333, 0.1096], ["Si", 0.0, 0.6667, 0.1096], ["Si", 0.0, 0.1667, 0.1096], ["C", 0.1667, 0.6667, 0.1233], ["C", 0.3333, 0.0, 0.1233], ["C", 0.1667, 0.1667, 0.1233], ["C", 0.3333, 0.5, 0.1233], ["C", 0.5, 0.8333, 0.1233], ["C", 0.5, 0.3333, 0.1233], ["C", 0.6667, 0.6667, 0.1233], ["C", 0.8333, 0.0, 0.1233], ["C", 0.6667, 0.1667, 0.1233], ["C", 0.8333, 0.5, 0.1233], ["C", 0.0, 0.8333, 0.1233], ["C", 0.0, 0.3333, 0.1233], ["Si", 0.1667, 0.6667, 0.1644], ["Si", 0.3333, 0.0, 0.1644], ["Si", 0.1667, 0.1667, 0.1644], ["Si", 0.3333, 0.5, 0.1644], ["Si", 0.5, 0.8333, 0.1644], ["Si", 0.5, 0.3333, 0.1644], ["Si", 0.6667, 0.6667, 0.1644], ["Si", 0.8333, 0.0, 0.1644], ["Si", 0.6667, 0.1667, 0.1644], ["Si", 0.8333, 0.5, 0.1644], ["Si", 0.0, 0.8333, 0.1644], ["Si", 0.0, 0.3333, 0.1644], ["C", 1.0, 0.5, 0.178], ["C", 0.1667, 0.8333, 0.178], ["C", 0.0, 0.0, 0.178], ["C", 0.1667, 0.3333, 0.178], ["C", 0.3333, 0.6667, 0.178], ["C", 0.3333, 0.1667, 0.178], ["C", 0.5, 0.5, 0.178], ["C", 0.6667, 0.8333, 0.178], ["C", 0.5, 1.0, 0.178], ["C", 0.6667, 0.3333, 0.178], ["C", 0.8333, 0.6667, 0.178], ["C", 0.8333, 0.1667, 0.178], ["Si", 1.0, 0.5, 0.2192], ["Si", 0.1667, 0.8333, 0.2192], ["Si", 0.0, 0.0, 0.2192], ["Si", 0.1667, 0.3333, 0.2192], ["Si", 0.3333, 0.6667, 0.2192], ["Si", 0.3333, 0.1667, 0.2192], ["Si", 0.5, 0.5, 0.2192], ["Si", 0.6667, 0.8333, 0.2192], ["Si", 0.5, 1.0, 0.2192], ["Si", 0.6667, 0.3333, 0.2192], ["Si", 0.8333, 0.6667, 0.2192], ["Si", 0.8333, 0.1667, 0.2192], ["C", 0.1667, 0.6667, 0.2329], ["C", 0.3333, 0.0, 0.2329], ["C", 0.1667, 0.1667, 0.2329], ["C", 0.3333, 0.5, 0.2329], ["C", 0.5, 0.8333, 0.2329], ["C", 0.5, 0.3333, 0.2329], ["C", 0.6667, 0.6667, 0.2329], ["C", 0.8333, 0.0, 0.2329], ["C", 0.6667, 0.1667, 0.2329], ["C", 0.8333, 0.5, 0.2329], ["C", 0.0, 0.8333, 0.2329], ["C", 0.0, 0.3333, 0.2329], ["H", 0.1667, 0.6667, 0.2562], ["H", 0.3333, 0.0, 0.2562], ["H", 0.1667, 0.1667, 0.2562], ["H", 0.3333, 0.5, 0.2562], ["H", 0.5, 0.8333, 0.2562], ["H", 0.5, 0.3333, 0.2562], ["H", 0.6667, 0.6667, 0.2562], ["H", 0.8333, 0.0, 0.2562], ["H", 0.6667, 0.1667, 0.2562], ["H", 0.8333, 0.5, 0.2562], ["H", 0.0, 0.8333, 0.2562], ["H", 0.0, 0.3333, 0.2562], ["La", 0.836, 0.805, 0.7977], ["O", 0.0095, 0.6131, 0.7156], ["O", 0.6666, 0.3212, 0.6353], ["O", 0.1647, 0.8313, 0.6327], ["Ti", 0.9083, 0.8379, 0.938], ["N", 0.6885, 0.2264, 0.7694], ["O", 0.6708, 0.8626, 0.6309], ["La", 0.1892, 0.2763, 0.7247], ["O", 0.615, 0.531, 0.8998], ["O", 0.4982, 0.9039, 0.7448], ["O", 0.6541, 0.1819, 0.7045], ["O", 0.4736, 0.761, 0.8998], ["Ti", 0.854, 0.2305, 0.7816], ["O", 0.1606, 0.1438, 0.6786], ["La", 0.4519, 0.0363, 0.8647], ["O", 0.8788, 0.1786, 0.8997], ["La", 0.7292, 0.0091, 0.7288], ["O", 0.7515, 0.8027, 0.7238], ["O", 0.6563, 0.8442, 0.9646], ["O", 0.2045, 0.6507, 0.6765], ["La", 0.7926, 0.4819, 0.9285], ["O", 0.5061, 0.2526, 0.8387], ["O", 0.235, 0.0656, 0.8579], ["La", 0.1952, 0.7108, 0.9315], ["O", 0.9613, 0.2957, 0.7471], ["O", 0.0844, 0.8544, 0.8095], ["La", 0.6843, 0.4052, 0.8088], ["N", 0.5089, 0.1719, 0.9062], ["O", 0.4675, 0.9708, 0.6302], ["La", 0.4055, 0.3379, 0.8759], ["O", 0.4934, 0.0057, 0.9636], ["La", 0.6709, 0.1088, 0.6585], ["O", 0.1351, 0.4953, 0.9015], ["La", 0.3483, 0.5093, 0.8003], ["O", 0.3207, 0.1444, 0.6329], ["O", 0.8508, 0.0467, 0.681], ["La", 0.9495, 0.5987, 0.6641], ["O", 0.0245, 0.4925, 0.6312], ["La", 0.5316, 0.6315, 0.9358], ["O", 0.4336, 0.3053, 0.7194], ["Ti", 0.2221, 0.8216, 0.7925], ["O", 0.7919, 0.5887, 0.763], ["Ti", 0.1659, 0.9872, 0.6599], ["O", 0.4433, 0.5581, 0.8499], ["La", 0.9105, 0.1584, 0.8504], ["O", 0.1636, 0.0707, 0.7491], ["O", 0.895, 0.9373, 0.8428], ["Ti", 0.3469, 0.8263, 0.6585], ["O", 0.3363, 0.65, 0.9641], ["O", 0.8793, 0.3187, 0.8173], ["La", 0.81, 0.4012, 0.7295], ["O", 0.3809, 0.0058, 0.7942], ["O", 0.8764, 0.1769, 0.6303], ["La", 0.2901, 0.6899, 0.7255], ["O", 0.7831, 0.6394, 0.8336], ["O", 0.3258, 0.512, 0.7471], ["O", 0.2388, 0.8122, 0.8784], ["O", 0.9994, 0.8428, 0.6797], ["La", 0.2767, 0.6276, 0.8646], ["La", 0.0433, 0.8406, 0.8637], ["La", 0.6692, 0.0152, 0.9279], ["O", 0.4593, 0.3678, 0.7846], ["O", 0.589, 0.7123, 0.7896], ["O", 0.8324, 0.6762, 0.632], ["O", 0.7804, 0.8513, 0.9122], ["O", 0.3473, 0.4917, 0.6838], ["O", 0.3344, 0.6664, 0.6315], ["La", 0.5756, 0.5515, 0.7406], ["O", 0.4517, 0.44, 0.9676], ["La", 0.7325, 0.7652, 0.6676], ["La", 0.3897, 0.1683, 0.9445], ["N", 0.2951, 0.7137, 0.8088], ["O", 0.1763, 0.3349, 0.6315], ["La", 0.5549, 0.9162, 0.7986], ["N", 0.0107, 0.0109, 0.9596], ["O", 0.0581, 0.3364, 0.68], ["O", 0.7047, 0.5332, 0.6918], ["O", 0.8099, 0.0362, 0.7831], ["La", 0.0623, 0.2992, 0.9325], ["La", 0.4234, 0.0943, 0.7409], ["O", 0.184, 0.8665, 0.9645], ["O", 0.1756, 0.2922, 0.8266], ["La", 0.4837, 0.3486, 0.6675], ["Ti", 0.2187, 0.491, 0.6594], ["O", 0.6421, 0.3256, 0.9647], ["N", 0.8031, 0.6689, 0.9606], ["O", 0.2052, 0.8184, 0.7523], ["O", 0.0129, 0.0108, 0.6324], ["O", 0.8343, 0.1687, 0.9632], ["O", 0.2752, 0.2854, 0.9176], ["La", 0.2596, 0.144, 0.8094], ["La", 0.6664, 0.745, 0.8667], ["O", 0.2991, 0.9603, 0.6813], ["O", 0.9838, 0.7471, 0.9128], ["O", 0.4921, 0.8587, 0.682], ["O", 0.6413, 0.9807, 0.8469], ["Ti", 0.0097, 0.1661, 0.6585], ["La", 0.9963, 0.8148, 0.7304], ["N", 0.9986, 0.5023, 0.958], ["O", 0.5152, 0.5167, 0.6332]]}, "definitions": "The barrier for holes is the channel's valence edge less the insulator's, and that for electrons is the insulator's conduction edge less the channel's. By our own rule, the glass's valence edge passes over one filled level for every 20 anions, which in oxides usually puts it 0.2 to 0.7 eV under the highest, and with nitrogen can put it further. Its conduction edge passes over up to as many empty levels that are spread over fewer than ten atoms.", "run_times": ["r²SCAN and HSE06 on the channel's crystal (8 atoms): 8 s on 16 vCPUs (Intel Xeon).", "melt, quench and vibrations of the glass with PET-MAD, 6 runs (101 atoms): 1,390 to 2,125 s each on 4 vCPUs (AMD EPYC).", "r²SCAN relaxation of the glass in the DFT code, 6 runs (101 atoms): 418 to 1,112 s each on 16 vCPUs (AMD EPYC, Intel Xeon).", "levels of the glass in the DFT code, once with HSE06 and twice with dielectric-dependent PBE0, 6 runs (101 atoms): 565 to 717 s each on 16 vCPUs (Intel Xeon).", "melt and quench of the insulator on the channel with PET-MAD, 10 runs (268 atoms): 666 to 2,121 s each on 16 vCPUs (AMD EPYC, Intel Xeon).", "r²SCAN relaxation of the stack in the DFT code, 10 runs (364 atoms): 307 to 1,078 s each on 16 vCPUs (Intel Xeon)."]}